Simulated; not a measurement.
{"formula": "Sr2Y3Te6", "space_group": "C2/m", "property": "plasma frequency and Fermi velocity", "method": {"name": "r²SCAN+rVV10", "program": "The DFT code and BoltzTraP2 26.3.1", "known_error": "In our tests on 28 metals, its plasma frequencies missed the measured ones by 13% in the median and were mostly too high, most of all in the magnets Fe and FeSn, at 1.7 and 2.6 times the measured."}, "notes": ["BoltzTraP2 interpolated the bands from 1233 irreducible k-points. The sums over the Fermi surface are at 300 K, without spin–orbit coupling. The plasma frequency is Drude's, unscreened. All electrons are taken to have one mean free path λ, which isn't calculated. Correlations that make electrons heavier are left out."], "values": {"plasma_frequency_eV": 2.51, "rms_fermi_velocity_1e5_m_per_s": 5.36, "resistivity_times_mean_free_path_1e-16_ohm_m2": 42.9, "lowest_plasma_frequency_eV": 2.19, "highest_plasma_frequency_eV": 2.68, "resistivity_times_mean_free_path_along_best_axis_1e-16_ohm_m2": 38.7, "resistivity_times_mean_free_path_along_worst_axis_1e-16_ohm_m2": 51.3}, "structure": {"cell": {"a": 7.628, "b": 13.218, "c": 7.985, "beta": 108.67}, "sites": [["Sr", "4g", 0, 0.1661, 0], ["Y", "2c", 0, 0, 0.5], ["Y", "4h", 0, 0.3316, 0.5], ["Te", "4i", 0.261, 0, 0.2684], ["Te", "8j", 0.2473, 0.1641, 0.7334]], "relaxed_in": "r²SCAN+rVV10", "starting_structure": "a calculated one from the Alexandria database"}, "ground_state": {"method": "r²SCAN+rVV10", "program": "dft", "energy_above_hull_meV_per_atom": 13, "magnetic_order": "none"}, "notes_on_the_results": {"notes": ["The plasma frequency is 2.68 eV at 3° from a, 2.62 along b and 2.19 at 3° from the normal to the ab plane, with a root mean square of 2.51. On their own k-mesh, these sums have 0.29 states per eV and atom at the Fermi level.", "The resistivity times λ is 38.7 × 10⁻¹⁶ Ω m² at 6° from a, 40.6 along b and 51.3 at 6° from the normal to the ab plane, with a harmonic mean of 42.9."]}, "run_times": {"this_property": ["r²SCAN+rVV10 single point with band energies, 7 runs (11 atoms, 5×5×5 k-mesh): from 14 s (bands at 64 k-points) to 57 s (bands at 1,233 k-points) on 16 vCPUs (AMD EPYC), summing to 3.5 min.", "BoltzTraP2, band interpolation and Boltzmann transport, 4 runs (11 atoms, 3 bands): from 3 s (64 irreducible k-points) to 7 s (1,233 irreducible k-points) on 4 vCPUs (AMD EPYC), summing to 16 s.", "Together these used 58 vCPU-minutes."]}}